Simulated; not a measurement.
{"formula": "AcAgMgTe3", "space_group": "P2_1/m", "property": "relaxed structure and formation energy", "method": {"name": "r²SCAN+rVV10", "program": "dft", "known_error": "On compounds with a large volume per atom in our tests, it missed measured formation enthalpies by 0.06 eV per atom and volumes by 1.7% on average."}, "notes": ["A learned potential took the relaxation's first steps, and DFT finished it. No distortion of lower symmetry was looked for, except any that an order of spins or orbitals brings, so the crystal may be unstable against one.", "The values with spin–orbit coupling rest on a further run, with no atom moved. All the others leave it out.", "The hull is built from a list of measured and predicted phases of these elements, in the same method. Most of those were relaxed by a learned potential and then loosely by DFT, which in a few left the potential's cell as it was.", "In our tests the cohesive energies of 22 transition metals missed by 0.4 eV per atom on average, and a compound carries its elements' errors in proportion.", "A label such as Te1 counts that element's sites, in the structure's order.", "The formation energy is relative to fcc Ag, hcp Mg, fcc Ac and trigonal Te.", "Our list of phases has no other structure of this formula, so none was compared.", "Actinium has no stable isotope, so this crystal is radioactive.", "r²SCAN+rVV10 puts Cu's and Ag's filled d levels too high, so such a compound's gap is typically 0.6 to 1.1 eV too narrow, and can close.", "With spin–orbit coupling a gap in r²SCAN+rVV10 is usually too narrow, so it needn't be nearer the real one than the gap without."], "structure": {"cell": {"a": 8.618, "b": 4.428, "c": 9.733, "beta": 103.75}, "sites": [["Ag", "2e", 0.0783, 0.25, 0.0775], ["Mg", "2e", 0.6651, 0.25, 0.6538], ["Ac", "2e", 0.1947, 0.25, 0.7486], ["Te", "2e", 0.1007, 0.25, 0.3714], ["Te", "2e", 0.5659, 0.25, 0.3493], ["Te", "2e", 0.7313, 0.25, 0.9738]], "relaxed_in": "r²SCAN+rVV10", "before_relaxation": {"source": "a calculated one from the Alexandria database", "space_group": "P2_1/m", "cell": {"a": 8.693, "b": 4.449, "c": 9.809, "beta": 103.22}, "sites": [["Ag", "2e", 0.0796, 0.25, 0.0804], ["Mg", "2e", 0.663, 0.25, 0.6544], ["Ac", "2e", 0.19, 0.25, 0.7482], ["Te", "2e", 0.1015, 0.25, 0.3735], ["Te", "2e", 0.5692, 0.25, 0.3502], ["Te", "2e", 0.7322, 0.25, 0.9756]]}}, "values": {"formation_energy_eV_per_atom": -1.152, "energy_above_hull_meV_per_atom": 35, "cohesive_energy_eV_per_atom": 3.87, "band_gap_eV": 1.01, "gap_is_direct": false, "least_direct_gap_eV": 1.13, "density_g_per_cm3": 6.83, "volume_Å3_per_atom": 30.06, "magnetic_order": "none", "formation_energy_with_spin_orbit_eV_per_atom": -1.143, "band_gap_with_spin_orbit_eV": 0.8, "least_direct_gap_with_spin_orbit_eV": 0.98, "dimensions_of_bonding": 3, "is_polar": false, "nearest_neighbours_Å": {"Ag–Te": 2.82, "Mg–Te": 2.88, "Ac–Te": 3.32}, "neighbours": {"Ag": "4 Te (1 at 2.82, 2 at 2.87 and 1 at 2.92 Å), 2 Ag at 2.83 Å and 1 Ac at 3.57 Å [AgTe₄, with angles of 100, 101, 106 and 121°]", "Mg": "6 Te at 2.88 to 3.05 Å [MgTe₆ octahedron, angles 85 to 97°]", "Ac": "7 Te at 3.32 to 3.57 Å and 1 Ag at 3.57 Å", "Te1": "1 Ag at 2.82 Å, 2 Mg at 3.05 Å and 3 Ac (2 at 3.37 and 1 at 3.57 Å)", "Te2": "3 Mg (1 at 2.88 and 2 at 2.97 Å) and 2 Ac at 3.32 Å", "Te3": "3 Ag (2 at 2.87 and 1 at 2.92 Å), 1 Mg at 3.03 Å and 2 Ac at 3.43 Å"}, "shortest_distances_of_other_pairs_Å": {"Ag–Mg": 3.73}, "lowest_mixture_of_other_formulas": [{"formula": "AcTe2", "space_group": "P4bm", "share_of_atoms": 0.5, "formation_energy_eV_per_atom": -1.687, "structure_is_by_analogy": true}, {"formula": "MgTe", "space_group": "P6_3mc", "share_of_atoms": 0.333, "formation_energy_eV_per_atom": -1.029, "structure_is_from": "the Materials Project"}, {"formula": "Ag", "share_of_atoms": 0.167}], "energy_above_that_mixture_meV_per_atom": 35}, "notes_on_the_results": {"notes": ["Through its 4 Te, Ag shares edges with 2 Ag, 2 Mg and 3 Ac, and corners with 2 Ag (Ag–Te–Ag 101°), 1 Mg and 3 Ac. Through its 6 Te, Mg shares edges with 2 Ag, 4 Mg and 4 Ac, and corners with 1 Ag and 6 Ac. Through its 7 Te, Ac shares faces with 2 Ac, edges with 3 Ag, 4 Mg and 2 Ac, and corners with 3 Ag and 6 Mg.", "No moments survive from a start with parallel spins.", "The band gap is indirect, from Γ to the zone-boundary point k = (0, 0, 0.5). The least direct gap lies at a point near k = (0, 0, 0.22). Here k is in the reciprocal axes of the conventional cell."]}, "run_times": {"relaxation_and_ground_state": ["The learned potential PET-MAD, first guess at the structure, which DFT may not use (12 atoms): 12 s on 4 vCPUs (AMD EPYC).", "r²SCAN+rVV10 single point, 2 runs (12 atoms): 33 s (18 k-points) and 75 s (30 k-points, spin-polarised) on 4 vCPUs (Intel Xeon).", "r²SCAN+rVV10 single point (12 atoms, 100 k-points): 15 s on 16 vCPUs (Intel Xeon).", "r²SCAN+rVV10 relaxation (12 atoms, 30 k-points, 7 steps): 1.9 min on 16 vCPUs (Intel Xeon).", "r²SCAN+rVV10 single point with band energies (12 atoms, 30 k-points, bands at 84 k-points): 29 s on 16 vCPUs (Intel Xeon).", "r²SCAN+rVV10 single point with band energies, 2 runs (12 atoms, 30 k-points): 39 s (bands at 11 k-points) and 53 s (bands at 22 k-points) on 4 vCPUs (Intel Xeon).", "r²SCAN+rVV10+SOC single point with band energies, 2 runs (12 atoms, 18 k-points): 2.5 min (bands at 15 k-points) and 13 min (with a search for the band edges over many further k-points) on 16 vCPUs (Intel Xeon).", "Together these used 5.1 vCPU-hours."]}}